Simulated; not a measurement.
{"formula": "V6CoSi", "space_group": "Pm-3", "property": "relaxed structure and formation energy", "method": {"name": "r²SCAN", "program": "dft", "known_error": "On magnetic metals in our tests, it missed measured formation enthalpies by 0.08 eV per atom and volumes by 2% on average. Its competing phases and elements may have used any of our builds. Put on one zero, their energies agreed within 0.13 meV per atom in nine of ten, but about one magnetic run in fifty ended in another state."}, "notes": ["A learned potential took the relaxation's first steps, and DFT finished it. No distortion of lower symmetry was looked for, except any that an order of spins or orbitals brings, so the crystal may be unstable against one.", "The hull is built from a list of measured and predicted phases of these elements, in the same method. Most of those were relaxed by a learned potential and then loosely by DFT, which in a few left the potential's cell as it was.", "In our tests the cohesive energies of 22 transition metals missed by 0.4 eV per atom on average, and a compound carries its elements' errors in proportion.", "The states at the Fermi level are averaged over about 0.1 eV.", "The formation energy is relative to bcc V, ferromagnetic fcc Co (lower in r²SCAN than its usual form) and diamond Si.", "Our list of phases has no other structure of this formula, so none was compared.", "r²SCAN puts the magnetic metals Cr, Fe and Co too low in energy beside many of their compounds, so one that has been made can seem unstable, most of all where that element is among its competing phases. In our tests, the formation energies of CoSb, Co₂P, Zr₂Co, HfCo₂, FeGe, FeSi and Cr₃Si lay about 0.1 to 0.2 eV per atom above measured ones, but those of Pt's alloys with Cr or Fe (CrPt₃, FePt, FePt₃ and Fe₃Pt) lay about as far below."], "caution": "Some of these results are doubtful; see the notes after them.", "structure": {"cell": {"a": 4.649}, "sites": [["V", "6f", 0.2468, 0, 0.5], ["Co", "1a", 0, 0, 0], ["Si", "1b", 0.5, 0.5, 0.5]], "relaxed_in": "r²SCAN", "before_relaxation": {"source": "a calculated one from the Open Quantum Materials Database", "space_group": "Pm-3", "cell": {"a": 4.653}, "sites": [["V", "6f", 0.2463, 0, 0.5], ["Co", "1a", 0, 0, 0], ["Si", "1b", 0.5, 0.5, 0.5]]}}, "values": {"formation_energy_eV_per_atom": -0.305, "energy_above_hull_meV_per_atom": 30, "cohesive_energy_eV_per_atom": 4.98, "band_gap_eV": 0.0, "states_at_fermi_level_per_eV_per_atom": 1.28, "unenhanced_sommerfeld_coefficient_mJ_per_K2_per_mol_of_atoms": 3.03, "density_g_per_cm3": 6.49, "volume_Å3_per_atom": 12.56, "magnetic_order": "antiferromagnetic", "kind_of_order_is_decided_in_this_method": true, "net_moment_μB_per_formula_unit": 0.0, "dimensions_of_bonding": 3, "is_polar": false, "nearest_neighbours_Å": {"V–V": 2.29, "V–Co": 2.59, "V–Si": 2.61}, "neighbours": {"V": "10 V (1 at 2.29, 1 at 2.35 and 8 at 2.85 Å), 2 Co at 2.59 Å and 2 Si at 2.61 Å", "Co": "12 V at 2.59 Å [icosahedron]", "Si": "12 V at 2.61 Å [icosahedron]"}, "lowest_mixture_of_other_formulas": [{"formula": "V3Co", "space_group": "Pm-3n", "share_of_atoms": 0.5, "formation_energy_eV_per_atom": -0.16, "structure_is_from": "the Materials Project"}, {"formula": "V3Si", "space_group": "Pm-3n", "share_of_atoms": 0.5, "formation_energy_eV_per_atom": -0.509, "structure_is_from": "the Materials Project"}], "energy_above_that_mixture_meV_per_atom": 30}, "notes_on_the_results": {"notes": ["The relaxed crystal is itself among the listed phases, one from OQMD.", "DFT often gives a metal weak moments that the real one lacks, so this one's may not be real."]}, "run_times": {"relaxation_and_ground_state": ["The learned potential PET-OMat, first guess at the structure, which DFT may not use (8 atoms): 8 s on 4 vCPUs (Intel Xeon).", "r²SCAN single point, 7 runs (8 atoms): from 6 s (432 k-points, light settings) to 25 s (432 k-points, spin-polarised, light settings) on 4 vCPUs (AMD EPYC), summing to 1.7 min.", "r²SCAN single point, 4 runs (16 atoms, spin-polarised): from 11 s (6×6×6 k-mesh, light settings) to 28 s (432 k-points) on 16 vCPUs, summing to 86 s.", "r²SCAN relaxation, 2 runs (8 atoms, 432 k-points): 10 s (5 steps) and 12 s (4 steps) on 4 vCPUs (AMD EPYC).", "r²SCAN relaxation (16 atoms, 432 k-points, spin-polarised, 6 steps): 70 s on 16 vCPUs (AMD EPYC).", "r²SCAN single point with band energies (16 atoms, 432 k-points, bands at 203 k-points, spin-polarised): 55 s on 16 vCPUs (AMD EPYC).", "Together these used 65 vCPU-minutes."]}}